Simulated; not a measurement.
{"material": "amorphous C₂₈N₂₇Si₂₆B₁₉ at 2.899 g/cm³", "family": "covalent amorphous films", "design": {"base": "Si", "second": "N", "second_percent": 27, "third": "C", "third_percent": 28, "fourth": "B", "fourth_percent": 19, "packing": 98}, "nominal_atomic_percent": {"B": 19.0, "C": 28.0, "N": 27.0, "Si": 26.0}, "method": "Learned potentials (NEPs) cooled 6 melts of about 100 atoms (starting temperature 4200 to 4800 K) at 9.1 to 42 K/ps, at the design's density. Of several coolings of each, the amorphous one of lowest energy was annealed by the learned potential PET-MAD. The amorphous ones were 6 from NEP89. r²SCAN+rVV10 then relaxed each glass's atoms at 0 K. Springs hindered gas molecules from forming while it was hot, and where there is Si they also hinder any O from bonding to C or H. The density is an input. So fast a quench leaves far more dangling bonds than a real film has, and the composition may really crystallise or unmix. VASP then calculated the cells in r²SCAN+rVV10 at one k-point, without spin. A cell counts as relaxed if no force is over 0.15 eV/Å. A learned potential proposes how the ions follow a strain or a field, and directions in which it slides are pinned. That can leave one cell's modulus a fifth too high. The moduli are Voigt's averages, an upper bound. Neighbours are counted within 0.4 Å of the sum of their covalent radii but not across four-membered rings, and their means are over the atoms other than hydrogen. The mean bond length averages each kind of bond's median, and leaves out bonds to hydrogen. The formation energy is from the elements' crystals and molecules, whose runs had their own cutoff and k-meshes, with no correction. The electrons' responses are plain r²SCAN's. The spectrum is of independent electrons on a finer mesh, with the empty bands raised by HSE06's shift. The index is at 633 nm, from ε∞ in a finite field, with that spectrum's dispersion. A defect's absorption can pull a cell's index below √ε∞.", "check_against_measurements": {"summary": "Against measurements on deposited films, at their measured densities, this method's mean error, and its root-mean-square error in a change, were: Young's modulus 15% high and 31% (9 cases, and 4 with no value); index 31% high and 76% (10 cases, and 7 with no value); dielectric constant κ 4% low and 23% (13 cases, and 1 with no value). Over amorphous materials of all sorts, they were 1% high and 2% for 50 bond lengths, and 1% high and 13% for 53 coordination numbers. The index did no better than predicting no change. No formation energy or thermal conductivity was compared.", "properties": {"Young's modulus": {"bar": "missed, with an error in a change of 31%, against a bar of 22% and 143% for predicting no change", "least_change_taken_as_resolved": "37%"}, "dielectric constant κ": {"bar": "missed, with an error in a change of 23%, against a bar of 15% and 40% for predicting no change", "least_change_taken_as_resolved": "27%"}, "mean bond length": {"bar": "missed, with an error in a change of 2.7% among films, against a bar of 2% and 22% for predicting no change", "least_change_taken_as_resolved": "4%"}, "mean coordination number": {"bar": "missed, with an error in a change of 13% (15% among films), against a bar of 10% and 69% for predicting no change", "least_change_taken_as_resolved": "17%"}}, "failed": {"refractive index": "an error in a change of 76%, against a bar of 3.5% and 18% for predicting no change"}}, "density_g_per_cm3": {"mean": 2.899, "standard_error": 0.0, "cells": 5}, "youngs_modulus_gpa": {"mean": 297.681, "standard_error": 4.329, "cells": 5}, "refractive_index": {"mean": 2.58, "standard_error": 0.017, "cells": 2}, "mean_coordination": {"mean": 3.604, "standard_error": 0.017, "cells": 5}, "mean_bond_length_angstrom": {"mean": 1.696, "standard_error": 0.002, "cells": 5}, "formation_energy_ev_per_atom": {"mean": -0.312, "standard_error": 0.011, "cells": 5}, "pressure_gpa": {"mean": 4.234, "standard_error": 1.033, "cells": 5}, "reuss_lower_bound_on_youngs_modulus_gpa": 288.158, "neighbours": {"B": {"B": {"number": 0.232, "median_distance_angstrom": 1.887}, "C": {"number": 2.011, "median_distance_angstrom": 1.581}, "N": {"number": 0.979, "median_distance_angstrom": 1.47}, "Si": {"number": 0.2, "median_distance_angstrom": 2.132}}, "C": {"B": {"number": 1.364, "median_distance_angstrom": 1.581}, "C": {"number": 1.0, "median_distance_angstrom": 1.494}, "N": {"number": 0.043, "median_distance_angstrom": 1.424}, "Si": {"number": 1.314, "median_distance_angstrom": 1.864}}, "N": {"B": {"number": 0.689, "median_distance_angstrom": 1.47}, "C": {"number": 0.044, "median_distance_angstrom": 1.424}, "Si": {"number": 2.393, "median_distance_angstrom": 1.741}}, "Si": {"B": {"number": 0.146, "median_distance_angstrom": 2.132}, "C": {"number": 1.415, "median_distance_angstrom": 1.864}, "N": {"number": 2.485, "median_distance_angstrom": 1.741}, "Si": {"number": 0.062, "median_distance_angstrom": 2.326}}}, "notes_on_the_results": {"remarks": ["Cell 2 gave no ions' response. The learned potential, which proposes the ions' moves, kept sliding into other minima.", "Cell 3 gave no response to a field. Its gap in r²SCAN is under 0.25 eV, which is too narrow for a finite field.", "Cell 4 gave no response to a field. Its ε∞ was very uneven or far too large, as a level in the gap can make it, and is left out.", "Cell 6 gave no relaxation. The relaxation stalled.", "HSE06's highest filled and lowest empty levels at Γ, which may be a defect's, lie 1.69, 1.49, 0.73, 1.27 eV apart in the cells. It puts the six levels on each side of the gap 0.70 eV further apart, on average, than r²SCAN does.", "The cells' own indices are 2.598, 2.563.", "These cells' mean spectrum absorbs at the index's wavelength (α is about 40,000 cm⁻¹), so that figure is the real part."]}, "run_times": ["melt and quenches on learned NEPs in LAMMPS, and an anneal on PET-MAD-S 1.6, 6 runs (100 atoms): 6,763 to 7,743 s each on 4 vCPUs (AMD EPYC).", "r²SCAN+rVV10 relaxation in VASP, 6 runs (100 atoms): 355 to 1,908 s each on 16 vCPUs (AMD EPYC, Intel Xeon).", "r²SCAN response to a field in VASP, 3 runs (100 atoms): 515 to 1,527 s each on 16 vCPUs (AMD EPYC, Intel Xeon).", "r²SCAN+rVV10 force constants in VASP, 2 runs (100 atoms): 612 to 2,562 s each on 16 vCPUs (AMD EPYC).", "r²SCAN+rVV10 elastic constants in VASP, 5 runs (100 atoms): 441 to 1,913 s each on 16 vCPUs (AMD EPYC, Intel Xeon).", "HSE06 levels in VASP, 4 runs (100 atoms): 92 to 521 s each on 16 vCPUs (AMD EPYC).", "r²SCAN optical spectrum in VASP, 4 runs (100 atoms): 211 to 858 s each on 16 vCPUs (AMD EPYC, Intel Xeon).", "r²SCAN+rVV10 force constants in VASP, with no result: 537 s on 16 vCPUs (AMD EPYC).", "r²SCAN response to a field in VASP, with no result: 67 s on 16 vCPUs (AMD EPYC)."]}